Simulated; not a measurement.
{"formula": "LaRh2Ge2", "space_group": "I4/mmm", "property": "surface energy and work function", "of": {"face": "(0 0 1)", "terminations": ["Ge, with 2 Rh at 1.29 Å beneath it as cut", "La, with Ge at 1.37 Å beneath it as cut"]}, "method": {"name": "r²SCAN on a slab", "program": "dft", "known_error": "In our r²SCAN tests, work functions were 0.2 eV too low on average and up to 0.7 (37 faces of 16 crystals), and five elements' mean surface energies within 21% of measurement; compounds' are untested."}, "notes": ["The surface stress is rough: in our test on one face of a metal, it went from 0.8 to 1.9 N/m with the mesh and the thickness.", "The cut breaks 22.8 La–Ge (3.26 Å), 22.8 La–Rh (3.39 Å) and 5.7 Ge–Ge (2.74 Å) bonds per nm², for the two new faces together.", "The slab's two sides differ, so its energy and stress are their means, and any pair of numbers is in the order of the terminations.", "The slab is bare and stoichiometric. A learned potential (PET-OMat) chose its cut and starting positions, from which r²SCAN relaxed it, with its middle held. A reconstruction may have been missed, and no other thickness was tried."], "caution": "The crystal's structure or ground state is in some doubt; see the notes after the results.", "values": {"mean_surface_energy_J_per_m2": 1.16, "work_function_eV": [4.58, 2.41], "mean_tensile_surface_stress_averaged_over_directions_N_per_m": 0.3, "outer_atoms_move_out_from_slab_middle_A": [{"Ge": -0.13}, {"La": -0.35}]}, "structure": {"cell": {"a": 4.19, "c": 10.648}, "sites": [["La", "2a", 0, 0, 0], ["Rh", "4d", 0, 0.5, 0.25], ["Ge", "4e", 0, 0, 0.3714]], "relaxed_in": "r²SCAN", "starting_structure": "a calculated one from the Materials Project", "slab": {"atoms": 15, "thickness_A": 16.0, "surface_cell": {"a": 4.19, "b": 4.19, "gamma": 90.0}}}, "ground_state": {"method": "r²SCAN", "program": "dft", "energy_above_hull_meV_per_atom": 0, "magnetic_order": "none"}, "notes_on_the_results": {"notes": ["Another cut of this face gives 1.2 J/m².", "The remaining notes are on the crystal's structure and ground state.", "Learned potentials relaxed some other structures of this formula and put them higher, and DFT didn't calculate them, so one may still be lower."]}, "run_times": {"this_property": ["The learned potential PET-OMat, first guess at the structure, which DFT may not use (5 atoms): 9 s on 4 vCPUs (AMD EPYC).", "The learned potential PET-OMat, screening and relaxations of candidate slabs, 3 runs (at most 112 atoms): from 37 s (1 face) to 2.6 min (13 faces) on 16 vCPUs (AMD EPYC), summing to 4.0 min.", "r²SCAN relaxation in a fixed cell, 5 runs (cell with vacuum): from 16 s (15 atoms, 81 k-points, 5 steps) to 86 s (40 atoms, 36 k-points, 6 steps) on 16 vCPUs (AMD EPYC), summing to 4.7 min.", "r²SCAN single point, 4 runs: from 14 s (5 atoms, 13×13×13 k-mesh) to 76 s (5 atoms, 2,184 k-points) on 4 vCPUs (AMD EPYC), summing to 3.2 min.", "r²SCAN single point, 6 runs: from 22 s (10 atoms, 1,300 k-points) to 62 s (30 atoms, 91 k-points, cell with vacuum) on 16 vCPUs (AMD EPYC), summing to 4.5 min.", "Together these used 3.8 vCPU-hours.", "These runs were for 5 cuts of its faces together."]}}